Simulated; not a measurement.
{"formula": "Hf2Au", "space_group": "I4/mmm", "property": "relaxed structure and ground state", "method": {"name": "MS2", "program": "VASP 6.6.1", "in_general": "The crystal is relaxed with density functional theory in VASP, a plane-wave PAW code, using MS2, a meta-GGA functional, with spin. DFT starts from a learned potential's guess (PET-MAD or PET-OMat) where that lies near the starting structure, and from the starting structure too where the guess goes far. A few collinear magnetic orders are tried wherever a moment survives, and the relaxation keeps the starting symmetry unless such an order lowers it. All this is at 0 K, for perfectly ordered crystals, without zero-point energy, spin–orbit coupling, a Hubbard U or long-range dispersion forces. VASP gives the energies, forces and stresses, and our own optimiser moves the atoms and the cell, with the stress corrected for the finite cutoff. In our tests, runs on one structure settled in states up to 0.17 eV per atom apart, and volumes were up to 8% too small."}, "values": {"volume_Å3_per_atom": 19.74, "density_g_per_cm3": 15.54, "formation_energy_eV_per_atom": -0.457, "band_gap_eV": 0.0, "magnetic_order": "none"}, "structure": {"cell": {"a": 3.205, "c": 11.53}, "sites": [["Hf", "4e", 0, 0, 0.338], ["Au", "2a", 0, 0, 0]], "relaxed_in": "MS2", "starting_structure": "a measured one from the Crystallography Open Database", "before_relaxation": {"space_group": "I4/mmm", "cell": {"a": 3.231, "c": 11.606}, "sites": [["Hf", "4e", 0, 0, 0.34], ["Au", "2a", 0, 0, 0]]}}, "measured": ["Measured at an unlisted temperature: a = 3.231 Å and c = 11.606 Å (Transactions of the Metallurgical Society of AIME 224, 195, 1962; COD 1510176). The relaxed volume is 2.2% smaller. In the measured cell, the relaxed fractional coordinates put every atom within 0.03 Å of its measured place."], "notes_on_the_results": {"notes": ["Relaxed Hf₂Au: space group I4/mmm, 3 atoms in the primitive cell, 19.74 Å³ per atom, 15.54 g/cm³", "Neighbours: Hf has 4 Au at 2.94 Å and 9 Hf (4 at 3.04, 4 at 3.20 and 1 at 3.74 Å). Au has 8 Hf at 2.94 Å and 4 Au at 3.20 Å [cuboctahedron].", "Formation energy: −0.457 eV per atom, from hcp Hf (space group P6_3/mmc) and fcc Au (space group Fm-3m).", "Magnetism: no moments. No lower state came from starting with parallel spins.", "Band gap (MS2): none, so it is a metal. The density of states at the Fermi level, averaged over about 0.1 eV, is 0.36 per eV per atom."]}, "run_times": {"this_calculation": ["VASP, MS2 single point, 3 runs (3 atoms, light settings): from 44 s (72 k-points, spin-polarised) to 80 s (400 k-points, spin-polarised) on 4 vCPUs (AMD EPYC), summing to 2.9 min.", "The learned potential PET-OMat, finite-difference Hessian to precondition DFT's relaxation, 2 runs (3 atoms): 8 to 13 s each on 4 vCPUs.", "VASP, MS2 relaxation (3 atoms, 400 k-points, 4 steps): 5.1 min on 4 vCPUs (AMD EPYC).", "VASP, MS2 relaxation (3 atoms, 1,944 k-points, 3 steps): 2.0 min on 16 vCPUs (AMD EPYC).", "VASP, MS2 single point with band energies (3 atoms, 800 k-points, bands at 172 k-points): 2.8 min on 4 vCPUs (AMD EPYC).", "Together these used 76 vCPU-minutes."]}}